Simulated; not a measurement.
{"subject": "A step of wet etching: the Si–Ge bond of SiH₂F–GeH₃, attacked in water by F⁻, with 3 further water molecules", "context": "The cluster is a free molecule that stands for one site of SiGe, with no lattice to hold it. The etchant is met in ammonium fluoride and buffered HF. Clusters and etchants are crossed systematically, so this needn't be a workable etch, and one step's rate isn't a film's etch rate.", "cluster_smiles": "F[SiH2:1][GeH3:2]", "etchant_smiles": "[F-:3]", "numbered_atoms": "1 is the centre, 2 leaves it, and 3 or an atom like it attacks. Protons on N, O, S and halogens are free to move, so the names are of the starting forms.", "total_charge": -1, "method": {"search": "A learned potential (OrbMol-v2), with a correction for the solvent that we fitted to DFT, searched at random for the complexes, intermediates and saddles, with protons passing directly or by way of the other molecules. It kept only paths on which the named etchant breaks the named bond, though a water may bind the centre too, and which leave the cluster's other bonds whole. So an attack by another of the molecules, on another bond or on a capping group may be faster. Most of that search ran on a quicker network that we taught to copy the potential, which then refined the lowest. All structures are closed shells, so no path by way of radicals, or of the solid's own electrons and holes, was searched.", "structures_and_vibrations": "B3LYP-D4 in PySCF, in a C-PCM continuum of water with SMD's radii (but at least 2 Å for metals), then converged the lowest candidates, followed each saddle downhill to both its ends by relaxations in short steps, and gave the vibrations, by differences of its forces. Its basis is def2-SVP on H to F, and def2-TZVP on heavier atoms without the main groups' f functions, with diffuse functions on N, chalcogens and halogens. Every structure, vibration and energy here is from DFT or beyond. ", "energies": "Final energies are single points by PySCF, in the def2-TZVPD basis with density fitting, in SMD's continuum of water at 25 °C, with SMD18's radii for Br and I and at least 2 Å for each metal. Elements past Kr have def2's scalar-relativistic core potentials, and there is no other relativity, no spin–orbit coupling and no counterpoise correction. The second continuum is C-PCM, with 1.2 times the van der Waals radii (1.32 Å for H, and at least 2.4 Å for metals) and no surface tensions. The values in a vacuum are on the same structures. There most ions with two or more negative charges don't bind their last electrons, which only the basis holds in. CCSD(T) is a composite estimate of its basis limit in a vacuum, with ωB97M-V's solvation energy added: Hartree–Fock in quadruple zeta, MP2's correlation extrapolated from triple and quadruple zeta (both by PySCF), and Psi4's DLPNO-CCSD(T) less its local MP2 in triple zeta, with its normal cut-offs, but for a tight one on pairs and looser ones on triples. The bases are jun-cc-pV(n+d)Z for H, B to F and Al to Cl, cc-pwCVnZ for the d block, and aug-cc-pwCVnZ less its highest diffuse shell for the heavier p block, with core potentials from Cu on. The d block's outer cores and the heavier p block's d shells are correlated, and other cores are frozen. On 14 small reactions of ours, the local approximation was 0.014 eV (0.6% of their mean size) from canonical CCSD(T) on average, and at most 0.04 eV (3%), and bound every complex a little too weakly.", "charges_and_bond_orders": "Charges, Wiberg's bond orders (both in intrinsic atomic orbitals) and frontier levels are ωB97M-V's in SMD. Atoms are numbered by their lines in that point's own structure, and angles are in degrees.", "free_energies": "A free energy adds to each method's energy the zero-point and thermal terms of a rigid rotor and harmonic oscillator, with Grimme's free-rotor entropy for soft modes, at 1 mol/L. Each state is the lowest arrangement that was found for it, with no symmetry number or entropy of conformers, so values are for one bond. Changes of conformer and of hydrogen bonds, the moves of protons away from an intermediate's centre or within the reactants' and products' complexes, and a metal's uptake of water are all taken to be fast.", "barriers_and_rates": "The barrier is the largest rise in free energy along the path, from the separate reactants, their complex, or any intermediate that is reached before that rise's top. B3LYP-D4, with estimated thermal terms, judges which minima off the path are so reached. But where such a minimum seemed deep enough to raise the barrier, and its way in lay within about 30 kJ/mol of that top, ωB97M-V at 25 °C settles it for all methods. Every method's barrier is along the path that is lowest by ωB97M-V, which needn't be its own lowest. Rates are Eyring's, with no tunnelling or recrossing. The continuum is that of pure water at 25 °C at every temperature, which is a rough stand-in for a hot or concentrated bath, and its own entropy is counted in the energy. Bringing molecules together costs a gas's entropy here, so a barrier from the separate reactants probably grows too fast with temperature, by roughly 15 kJ/mol in 100 K, and these rates give no reliable activation energy."}, "known_errors": "These calculations missed their check against measurements, in every method. On 31 measured rates of molecules in water, ωB97M-V's barriers are 13 kJ/mol (17%) off on average, which is over a hundredfold in rate. It orders 49 of 53 clearly different pairs of molecules' rates rightly, but its differences are about as far off as the measured ones are large. Against 19 etch rates of Si, Ge and their compounds, each taken as one site's barrier, it's 27 kJ/mol (30%) off, and orders only 16 of 21 clear pairs rightly, so it doesn't predict selectivities. Its 22 activation energies are 30 kJ/mol (51%) too low on average. No molecule tested an oxidation, fluoride's attack on Si, or any bond of Si or Ge but Si–O, and nothing tested HfO₂, ZrO₂, a low-k film or any III–V compound but AlN. For bonds of Ge, ωB97M-V rightly makes SiGe slower than Si in TMAH, but with a barrier 40 kJ/mol (46%) too high. That of Ge in H₂O₂ is 57 (83%) too high, which wrongly makes it slower than Si there, though it really etches far faster. In our own tests, three new searches in place of the one, with an earlier and less thorough way of following them up, moved 102 barriers by 4 kJ/mol (6%) on average, 13 of them by over 10, and by at most 26. Converging and vibrating the structures again in a triple-zeta basis on every atom moved 21 smaller cases' barriers by 1.2 kJ/mol (1.4%) on average, and by at most 4. The forces leave out the grid's response. Adding it, on a finer grid, moved 34 structures' free energies by 0.3 kJ/mol on average (0.4% of a typical barrier), and by at most 3.", "separate_reactants": {"about": "The zero of every level is the cluster alone at 1 mol/L, and the etchant together with its waters at 1 mol/L, each in the continuum.", "cluster": {"centre": "Si2", "centre's_charge": 0.96, "centre's_neighbours": [{"atoms": "Si2–Ge3", "group": "GeH₃, which leaves", "length_ang": 2.388, "bond_order": 0.97, "charge": 0.2}, {"atoms": "Si2–F1", "group": "F", "length_ang": 1.641, "bond_order": 0.6, "charge": -0.6, "hydrogen_bonds_accepted": 0, "angle_from_the_leaving_atom": 109}, {"atoms": "Si2–H4", "group": "H", "length_ang": 1.482, "bond_order": 0.92, "charge": -0.16, "angle_from_the_leaving_atom": 113}, {"atoms": "Si2–H5", "group": "H", "length_ang": 1.482, "bond_order": 0.92, "charge": -0.16, "angle_from_the_leaving_atom": 113}], "highest_filled_eV": -10.091, "lowest_empty_eV": 0.988}, "etchant_with_its_waters": {"molecules": "F⁻ + 3 H₂O", "highest_filled_eV": -11.043, "imaginary_modes_counted_as_real_per_cm": ["44i"]}}, "mechanism": "associative: the centre takes a new group, and the bond breaks afterwards", "lowest_path_found": [{"point": "held point 1", "what": "No lower saddle was found for this part, in which Si2–F4 forms. In its place this is the structure relaxed with Si2–F4 held apart, from which DFT falls to the bonded side when it's let go.", "force_left_on_that_bond_eV_per_ang": 0.11, "free_energy_at_25_C_kJ_per_mol": {"ωB97M-V": 30.1, "PBE0-D3(BJ)": 31.4, "r²SCAN-D4": 28.9, "LC-ωPBE-D3(BJ)": 30.7, "CCSD(T)": 32.5, "ωB97M-V in C-PCM": 37.4}, "energy_without_thermal_terms_by_ωB97M-V_kJ_per_mol": -24.5, "centre": "Si2", "centre's_charge": 0.94, "centre's_neighbours": [{"atoms": "Si2–Ge3", "group": "GeH₃, which leaves", "length_ang": 2.389, "bond_order": 0.97, "charge": 0.19}, {"atoms": "Si2–F1", "group": "F", "length_ang": 1.647, "bond_order": 0.59, "charge": -0.6, "hydrogen_bonds_accepted": 0, "angle_from_the_leaving_atom": 106}, {"atoms": "Si2–F4", "group": "F", "length_ang": 3.276, "bond_order": 0.03, "charge": -0.69, "hydrogen_bonds_accepted": 3, "angle_from_the_leaving_atom": 84}, {"atoms": "Si2–H8", "group": "H", "length_ang": 1.479, "bond_order": 0.92, "charge": -0.16, "angle_from_the_leaving_atom": 114}, {"atoms": "Si2–H9", "group": "H", "length_ang": 1.479, "bond_order": 0.92, "charge": -0.16, "angle_from_the_leaving_atom": 114}]}, {"point": "intermediate 1", "what": "an adduct", "molecules": "GeSiH₅F₂⁻ + 3 H₂O", "free_energy_at_25_C_kJ_per_mol": {"ωB97M-V": -1.9, "PBE0-D3(BJ)": 5.6, "r²SCAN-D4": 0.0, "LC-ωPBE-D3(BJ)": 5.1, "CCSD(T)": 6.0, "ωB97M-V in C-PCM": -9.0}, "energy_without_thermal_terms_by_ωB97M-V_kJ_per_mol": -69.1, "centre": "Si2", "centre's_charge": 0.99, "centre's_neighbours": [{"atoms": "Si2–Ge3", "group": "GeH₃, which leaves", "length_ang": 2.403, "bond_order": 0.94, "charge": 0.14}, {"atoms": "Si2–F1", "group": "F", "length_ang": 1.791, "bond_order": 0.41, "charge": -0.66, "hydrogen_bonds_accepted": 1, "angle_from_the_leaving_atom": 91}, {"atoms": "Si2–F4", "group": "F", "length_ang": 1.813, "bond_order": 0.39, "charge": -0.66, "hydrogen_bonds_accepted": 1, "angle_from_the_leaving_atom": 89}, {"atoms": "Si2–H8", "group": "H", "length_ang": 1.485, "bond_order": 0.9, "charge": -0.2, "angle_from_the_leaving_atom": 122}, {"atoms": "Si2–H9", "group": "H", "length_ang": 1.485, "bond_order": 0.91, "charge": -0.19, "angle_from_the_leaving_atom": 119}]}, {"point": "saddle 1", "what": "Between the two ends of its descents, Si2–Ge3 breaks.", "unstable_mode_per_cm": "69i", "that_mode_mostly_changes": ["Si2–Ge3"], "free_energy_at_25_C_kJ_per_mol": {"ωB97M-V": 32.3, "PBE0-D3(BJ)": 39.1, "r²SCAN-D4": 33.2, "LC-ωPBE-D3(BJ)": 57.1, "CCSD(T)": 34.9, "ωB97M-V in C-PCM": 25.8}, "energy_without_thermal_terms_by_ωB97M-V_kJ_per_mol": -23.9, "centre": "Si2", "centre's_charge": 1.4, "centre's_neighbours": [{"atoms": "Si2–Ge3", "group": "GeH₃, which leaves", "length_ang": 3.09, "bond_order": 0.28, "charge": -0.32}, {"atoms": "Si2–F1", "group": "F", "length_ang": 1.648, "bond_order": 0.57, "charge": -0.61, "hydrogen_bonds_accepted": 0, "angle_from_the_leaving_atom": 171}, {"atoms": "Si2–F4", "group": "F", "length_ang": 1.623, "bond_order": 0.61, "charge": -0.59, "hydrogen_bonds_accepted": 0, "angle_from_the_leaving_atom": 89}, {"atoms": "Si2–H8", "group": "H", "length_ang": 1.463, "bond_order": 0.88, "charge": -0.19, "angle_from_the_leaving_atom": 80}, {"atoms": "Si2–H9", "group": "H", "length_ang": 1.468, "bond_order": 0.87, "charge": -0.18, "angle_from_the_leaving_atom": 70}], "other_imaginary_modes_counted_as_real_per_cm": ["19i"]}, {"point": "intermediate 2", "what": "an intermediate with the bond broken and a new group on the centre", "molecules": "SiH₂F₂ + GeH₃⁻ + 3 H₂O", "free_energy_at_25_C_kJ_per_mol": {"ωB97M-V": 27.5, "PBE0-D3(BJ)": 40.7, "r²SCAN-D4": 31.5, "LC-ωPBE-D3(BJ)": 57.0, "CCSD(T)": 31.1, "ωB97M-V in C-PCM": 17.0}, "energy_without_thermal_terms_by_ωB97M-V_kJ_per_mol": -28.0, "centre": "Si2", "centre's_charge": 1.47, "centre's_neighbours": [{"atoms": "Si2–Ge3", "group": "GeH₃, which leaves", "length_ang": 3.885, "bond_order": 0, "charge": -0.4}, {"atoms": "Si2–F1", "group": "F", "length_ang": 1.638, "bond_order": 0.59, "charge": -0.61, "hydrogen_bonds_accepted": 0, "angle_from_the_leaving_atom": 94}, {"atoms": "Si2–F4", "group": "F", "length_ang": 1.622, "bond_order": 0.62, "charge": -0.59, "hydrogen_bonds_accepted": 0, "angle_from_the_leaving_atom": 165}, {"atoms": "Si2–H8", "group": "H", "length_ang": 1.462, "bond_order": 0.88, "charge": -0.19, "angle_from_the_leaving_atom": 70}, {"atoms": "Si2–H9", "group": "H", "length_ang": 1.462, "bond_order": 0.88, "charge": -0.19, "angle_from_the_leaving_atom": 59}]}, {"point": "held point 2", "what": "No lower saddle was found for this part, in which Si2–O5 forms. In its place this is the structure relaxed with Si2–O5 held apart, from which DFT falls to the bonded side when it's let go.", "force_left_on_that_bond_eV_per_ang": 0.08, "free_energy_at_25_C_kJ_per_mol": {"ωB97M-V": 28.5, "PBE0-D3(BJ)": 41.3, "r²SCAN-D4": 32.9, "LC-ωPBE-D3(BJ)": 58.2, "CCSD(T)": 30.0, "ωB97M-V in C-PCM": 19.9}, "energy_without_thermal_terms_by_ωB97M-V_kJ_per_mol": -25.3, "centre": "Si2", "centre's_charge": 1.5, "centre's_neighbours": [{"atoms": "Si2–Ge3", "group": "GeH₃, which leaves", "length_ang": 3.92, "bond_order": 0, "charge": -0.4}, {"atoms": "Si2–F1", "group": "F", "length_ang": 1.622, "bond_order": 0.62, "charge": -0.59, "hydrogen_bonds_accepted": 0, "angle_from_the_leaving_atom": 120}, {"atoms": "Si2–F4", "group": "F", "length_ang": 1.615, "bond_order": 0.63, "charge": -0.59, "hydrogen_bonds_accepted": 0, "angle_from_the_leaving_atom": 136}, {"atoms": "Si2–O5", "group": "OH₂", "length_ang": 2.917, "bond_order": 0.07, "charge": -0.75, "hydrogen_bonds_accepted": 1, "angle_from_the_leaving_atom": 56}, {"atoms": "Si2–H8", "group": "H", "length_ang": 1.464, "bond_order": 0.89, "charge": -0.19, "angle_from_the_leaving_atom": 69}, {"atoms": "Si2–H9", "group": "H", "length_ang": 1.462, "bond_order": 0.88, "charge": -0.19, "angle_from_the_leaving_atom": 52}]}, {"point": "intermediate 3", "what": "an intermediate with the bond broken and a new group on the centre", "molecules": "SiH₄OF₂ + GeH₃⁻ + 2 H₂O", "free_energy_at_25_C_kJ_per_mol": {"ωB97M-V": 21.0, "PBE0-D3(BJ)": 29.6, "r²SCAN-D4": 19.6, "LC-ωPBE-D3(BJ)": 47.3, "CCSD(T)": 25.3, "ωB97M-V in C-PCM": 8.4}, "energy_without_thermal_terms_by_ωB97M-V_kJ_per_mol": -42.5, "centre": "Si2", "centre's_charge": 1.46, "centre's_neighbours": [{"atoms": "Si2–Ge3", "group": "GeH₃, which leaves", "length_ang": 4.482, "bond_order": 0, "charge": -0.36}, {"atoms": "Si2–F1", "group": "F", "length_ang": 1.645, "bond_order": 0.59, "charge": -0.61, "hydrogen_bonds_accepted": 0, "angle_from_the_leaving_atom": 67}, {"atoms": "Si2–F4", "group": "F", "length_ang": 1.696, "bond_order": 0.5, "charge": -0.66, "hydrogen_bonds_accepted": 0, "angle_from_the_leaving_atom": 139}, {"atoms": "Si2–O5", "group": "OH₂", "length_ang": 1.948, "bond_order": 0.39, "charge": -0.72, "hydrogen_bonds_accepted": 0, "angle_from_the_leaving_atom": 42}, {"atoms": "Si2–H8", "group": "H", "length_ang": 1.474, "bond_order": 0.86, "charge": -0.23, "angle_from_the_leaving_atom": 127}, {"atoms": "Si2–H9", "group": "H", "length_ang": 1.473, "bond_order": 0.86, "charge": -0.23, "angle_from_the_leaving_atom": 67}]}, {"point": "saddle 2", "what": "Between the two ends of its descents, H13 moves from O5 to Ge3.", "unstable_mode_per_cm": "1233i", "that_mode_mostly_changes": ["O5–H13", "Ge3–H13"], "free_energy_at_25_C_kJ_per_mol": {"ωB97M-V": 27.5, "PBE0-D3(BJ)": 33.7, "r²SCAN-D4": 16.6, "LC-ωPBE-D3(BJ)": 46.9, "CCSD(T)": 33.9, "ωB97M-V in C-PCM": 13.7}, "energy_without_thermal_terms_by_ωB97M-V_kJ_per_mol": -26.0, "centre": "Si2", "centre's_charge": 1.44, "centre's_neighbours": [{"atoms": "Si2–Ge3", "group": "GeH₃, which leaves", "length_ang": 4.248, "bond_order": 0, "charge": -0.14}, {"atoms": "Si2–F1", "group": "F", "length_ang": 1.671, "bond_order": 0.55, "charge": -0.59, "hydrogen_bonds_accepted": 1, "angle_from_the_leaving_atom": 71}, {"atoms": "Si2–F4", "group": "F", "length_ang": 1.724, "bond_order": 0.47, "charge": -0.67, "hydrogen_bonds_accepted": 0, "angle_from_the_leaving_atom": 138}, {"atoms": "Si2–O5", "group": "OH₂", "length_ang": 1.831, "bond_order": 0.49, "charge": -0.8, "hydrogen_bonds_accepted": 0, "angle_from_the_leaving_atom": 41}, {"atoms": "Si2–H8", "group": "H", "length_ang": 1.481, "bond_order": 0.86, "charge": -0.23, "angle_from_the_leaving_atom": 130}, {"atoms": "Si2–H9", "group": "H", "length_ang": 1.479, "bond_order": 0.86, "charge": -0.24, "angle_from_the_leaving_atom": 68}], "other_changing_bonds": [{"atoms": "Ge3–H13", "length_ang": 1.864, "bond_order": 0.53}, {"atoms": "O5–H13", "length_ang": 1.239, "bond_order": 0.39}]}, {"point": "the products' complex", "molecules": "SiH₃OF₂⁻ + GeH₄ + 2 H₂O", "free_energy_at_25_C_kJ_per_mol": {"ωB97M-V": -92.1, "PBE0-D3(BJ)": -70.7, "r²SCAN-D4": -85.9, "LC-ωPBE-D3(BJ)": -79.5, "CCSD(T)": -85.8, "ωB97M-V in C-PCM": -97.8}, "energy_without_thermal_terms_by_ωB97M-V_kJ_per_mol": -152.8, "centre": "Si2", "centre's_charge": 1.45, "centre's_neighbours": [{"atoms": "Si2–Ge3", "group": "GeH₄, which leaves", "length_ang": 4.264, "bond_order": 0, "charge": 0.38}, {"atoms": "Si2–F1", "group": "F", "length_ang": 1.763, "bond_order": 0.43, "charge": -0.65, "hydrogen_bonds_accepted": 1}, {"atoms": "Si2–F4", "group": "F", "length_ang": 1.752, "bond_order": 0.45, "charge": -0.69, "hydrogen_bonds_accepted": 0}, {"atoms": "Si2–O7", "group": "OH", "length_ang": 1.697, "bond_order": 0.67, "charge": -0.88, "hydrogen_bonds_accepted": 1}, {"atoms": "Si2–H8", "group": "H", "length_ang": 1.484, "bond_order": 0.84, "charge": -0.26}, {"atoms": "Si2–H9", "group": "H", "length_ang": 1.486, "bond_order": 0.85, "charge": -0.25}], "imaginary_modes_counted_as_real_per_cm": ["24i"]}], "barrier": {"at_25_C_kJ_per_mol": {"ωB97M-V": 34.2, "PBE0-D3(BJ)": 41.3, "r²SCAN-D4": 33.2, "LC-ωPBE-D3(BJ)": 58.2, "CCSD(T)": 34.9, "ωB97M-V in C-PCM": 37.4}, "range_over_the_methods_kJ_per_mol": 25.0, "that_range_as_percent_of_ωB97M-V's_barrier": 73, "by_ωB97M-V_it_runs": "from intermediate 1 to saddle 1", "its_parts_by_ωB97M-V_kJ_per_mol": {"energy_in_a_vacuum": 33.0, "the_continuum": 12.2, "zero_point_energy": -8.1, "thermal_enthalpy": 0.7, "minus_T_times_entropy": -3.6}, "the_same_rise_by_the_structures'_B3LYP-D4_kJ_per_mol": 46.7}, "rates": [{"celsius": 25, "barrier_by_ωB97M-V_kJ_per_mol": 34.2, "log10_of_the_rate_per_second_with_1_mol_per_L_of_etchant": {"ωB97M-V": 6.8, "PBE0-D3(BJ)": 5.6, "r²SCAN-D4": 7.0, "LC-ωPBE-D3(BJ)": 2.6, "CCSD(T)": 6.7, "ωB97M-V in C-PCM": 6.2}, "log10_of_the_dilute_rate_constant_from_the_separate_reactants_by_ωB97M-V_L_per_mol_s": 7.1}, {"celsius": 80, "barrier_by_ωB97M-V_kJ_per_mol": 41.7, "log10_of_the_rate_per_second_with_1_mol_per_L_of_etchant": {"ωB97M-V": 6.7, "PBE0-D3(BJ)": 5.4, "r²SCAN-D4": 6.6, "LC-ωPBE-D3(BJ)": 2.9, "CCSD(T)": 6.3, "ωB97M-V in C-PCM": 6.0}}], "no_reactants'_complex": "By ωB97M-V at 25 °C, the lowest that was found lies above both the separate reactants and a saddle or held point that leads on from it, so it's left out, and the path starts from the separate reactants.", "net_reaction": {"about": "That bond's reaction with the neutral reagent, between separate molecules in the continuum with no explicit water, each at 1 mol/L but for water, which is pure. Against eight measured equilibria, ωB97M-V's net reactions are 28 kJ/mol (109%) too favourable for the four in which HF replaces a borate's OH, and 6 (47%) off on average for the rest. Against the NBS tables (Wagman et al., J. Phys. Chem. Ref. Data 11, Suppl. 2, 1982), ωB97M-V in SMD hydrates a lone HF 14 kJ/mol (43%) too weakly, and a water 4 kJ/mol (16%) too strongly, which by itself makes the side with HF too high.", "smiles": "F + F[SiH2][GeH3] >> F[SiH2]F + [GeH4]", "free_energy_at_25_C_kJ_per_mol": {"ωB97M-V": -130.8, "PBE0-D3(BJ)": -113.3, "r²SCAN-D4": -129.2, "LC-ωPBE-D3(BJ)": -120.7, "CCSD(T)": -128.7, "ωB97M-V in C-PCM": -133.3}, "energy_without_thermal_terms_by_ωB97M-V_kJ_per_mol": -124.5}, "other_saddles_or_held_points": {"about": "These are the structures' own B3LYP-D4 energies, with no thermal terms, above the separate reactants. None is on the paths above.", "list": [{"between": ["intermediate 1", "an adduct"], "is_a_saddle": true, "energy_kJ_per_mol": -2.5, "changing_bonds_ang": ["Si–O 2.44"]}, {"between": ["intermediate 3", "an adduct"], "is_a_saddle": true, "energy_kJ_per_mol": 6.2, "changing_bonds_ang": ["Si–Ge 3.02"]}]}, "starts_in_the_search": 8592, "series": ["Si–GeH₃, with H or F on the centre, in which what changes is the number of F groups on the centre", "SiH₂F–GeH₃ with each etchant"], "structures_ang": {"the separate cluster": ["F -0.662 1.178 1.840", "Si -0.801 -0.129 0.857", "Ge 0.796 0.071 -0.906", "H -0.567 -1.313 1.717", "H -2.202 -0.131 0.372", "H 0.481 1.301 -1.776", "H 2.213 0.217 -0.321", "H 0.741 -1.195 -1.783"], "held point 1": ["F 0.355 -1.831 -2.837", "Si 0.069 -1.014 -1.436", "Ge 2.058 0.228 -0.979", "F -1.056 0.411 1.292", "O -0.651 2.636 0.030", "O -3.264 -0.843 0.802", "O 0.784 -0.916 2.537", "H -1.121 -0.180 -1.713", "H -0.236 -2.057 -0.432", "H 3.265 -0.733 -0.980", "H 1.995 0.939 0.383", "H 2.275 1.282 -2.083", "H -0.785 1.773 0.515", "H 0.310 2.722 -0.051", "H -2.405 -0.361 0.966", "H -3.292 -0.980 -0.156", "H 0.087 -0.397 2.044", "H 1.614 -0.681 2.099"], "intermediate 1": ["F 1.577 1.837 -0.934", "Si 1.701 0.393 0.118", "Ge 0.723 -0.997 -1.582", "F 1.768 -1.049 1.216", "O -1.177 2.284 -1.176", "O -2.281 0.513 0.717", "O -0.795 -1.476 1.979", "H 0.879 1.086 1.141", "H 3.180 0.519 0.176", "H -0.748 -1.374 -1.278", "H 0.720 -0.357 -2.993", "H 1.475 -2.347 -1.716", "H -1.521 1.655 -0.504", "H -0.205 2.197 -1.125", "H -1.729 -0.180 1.153", "H -2.657 1.023 1.449", "H -1.068 -2.332 1.615", "H 0.157 -1.396 1.744"], "saddle 1": ["F 3.287 -0.211 1.414", "Si 1.795 0.411 1.094", "Ge -1.105 1.469 0.963", "F 2.244 1.600 0.084", "O 0.007 0.768 -2.219", "O -0.226 -1.963 -1.892", "O -1.663 -2.232 0.492", "H 1.136 -0.713 0.429", "H 1.379 0.889 2.418", "H -2.473 1.747 0.193", "H -1.277 2.606 2.061", "H -1.663 0.275 1.870", "H 0.906 1.066 -2.428", "H -0.147 1.076 -1.295", "H -0.090 -0.995 -2.040", "H 0.664 -2.319 -1.749", "H -1.631 -1.368 0.938", "H -1.142 -2.106 -0.334"], "intermediate 2": ["F -2.397 -1.898 -0.759", "Si -1.088 -1.341 0.053", "Ge 0.129 0.886 -2.889", "F -1.188 -2.253 1.391", "O 0.865 -0.459 1.344", "O -0.324 0.323 3.729", "O 1.853 1.605 -0.078", "H -1.423 0.056 0.321", "H 0.036 -1.754 -0.787", "H -0.466 1.831 -4.037", "H 0.624 -0.251 -3.904", "H -1.270 0.169 -2.583", "H 1.268 0.308 0.850", "H 1.579 -1.106 1.449", "H 0.106 0.040 2.889", "H -1.201 -0.087 3.700", "H 1.526 2.455 0.257", "H 1.372 1.476 -0.947"], "held point 2": ["F 0.747 2.488 -2.405", "Si 0.536 1.890 -0.912", "Ge -2.415 -0.589 -0.194", "F 1.877 2.345 -0.135", "O 0.046 0.675 1.695", "O 0.855 -2.603 -0.644", "O 2.133 -1.044 1.305", "H -0.619 2.591 -0.350", "H 0.519 0.435 -1.052", "H -2.409 0.395 -1.462", "H -1.828 -1.832 -1.030", "H -3.939 -1.041 -0.378", "H -0.206 1.216 2.459", "H -0.800 0.276 1.355", "H 1.298 -2.041 0.032", "H -0.052 -2.252 -0.703", "H 2.835 -0.517 0.894", "H 1.423 -0.394 1.523"], "intermediate 3": ["F 0.690 1.959 0.193", "Si 0.160 1.863 1.747", "Ge -2.274 -0.608 -1.092", "F 0.500 3.495 2.057", "O -0.241 -0.018 1.435", "O 1.814 -1.493 0.662", "O 1.311 -1.309 -2.022", "H 1.138 1.362 2.728", "H -1.291 2.018 1.947", "H -3.117 0.489 -1.890", "H -1.385 -1.014 -2.371", "H -3.330 -1.787 -1.312", "H -0.938 -0.199 0.716", "H 0.551 -0.590 1.189", "H 2.657 -1.057 0.860", "H 1.709 -1.424 -0.321", "H 1.703 -0.519 -2.427", "H 0.345 -1.169 -2.097"], "saddle 2": ["F 0.237 -1.196 -1.445", "Si -0.049 0.249 -2.234", "Ge 1.990 1.008 1.414", "F 0.256 -0.525 -3.744", "O -0.342 1.085 -0.631", "O -2.395 0.092 0.906", "O -0.718 -2.081 1.036", "H -1.457 0.505 -2.614", "H 1.119 1.136 -2.420", "H 3.036 2.188 1.489", "H 2.987 -0.210 1.296", "H 1.627 0.891 2.946", "H 0.595 1.082 0.180", "H -1.129 0.788 -0.105", "H -2.432 0.548 1.760", "H -1.887 -0.738 1.077", "H -1.120 -2.955 0.917", "H -0.318 -1.868 0.171"], "the products' complex": ["F -0.089 1.454 -1.948", "Si 1.163 1.696 -0.731", "Ge 0.862 -2.091 1.206", "F 2.407 1.946 0.476", "O -1.989 -0.509 -2.137", "O -2.334 -0.010 0.612", "O 0.007 1.401 0.476", "H 1.922 0.552 -1.296", "H 1.343 3.088 -1.218", "H 0.368 -1.951 -0.242", "H 2.041 -1.134 1.449", "H 1.323 -3.540 1.454", "H -2.242 -0.469 -1.190", "H -1.275 0.160 -2.185", "H -0.282 -1.755 2.179", "H -2.124 -0.787 1.153", "H -1.486 0.498 0.574", "H 0.382 1.451 1.367"]}, "run_times": ["search by a learned potential (OrbMol-v2) plus a model of solvation, 2 runs (10 to 18 atoms): 170 to 1,125 s each on 16 vCPUs (AMD EPYC, Intel Xeon).", "convergence of saddles, with the descents to their ends, by B3LYP-D4 in C-PCM water, in PySCF, 11 runs (18 atoms): 62 to 653 s each on 8 vCPUs (AMD EPYC, Intel Xeon).", "relaxation of the lowest candidates by B3LYP-D4 in C-PCM water, in PySCF, 6 runs (18 atoms): 94 to 241 s each on 8 vCPUs (AMD EPYC, Intel Xeon).", "vibrations by B3LYP-D4 in C-PCM water, in PySCF, 9 runs (18 atoms): 201 to 417 s each on 16 vCPUs (AMD EPYC, Intel Xeon).", "def2-TZVPD single points in PySCF, in four functionals in SMD water, and in ωB97M-V also in C-PCM and a vacuum, 18 runs (2 to 18 atoms): 11 to 401 s each on 4 vCPUs (AMD EPYC, Intel Xeon).", "search by a learned potential (OrbMol-v2) plus a model of solvation, 4 runs (2 to 8 atoms): 11 to 27 s each on 4 vCPUs (AMD EPYC).", "relaxation of the lowest candidates by B3LYP-D4 in C-PCM water, in PySCF, 5 runs (2 to 10 atoms): 12 to 149 s each on 4 vCPUs (AMD EPYC, Intel Xeon).", "vibrations by B3LYP-D4 in C-PCM water, in PySCF, 5 runs (2 to 10 atoms): 7 to 75 s each on 4 vCPUs (AMD EPYC, Intel Xeon)."]}